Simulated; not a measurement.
{"formula": "Rb3V3O8", "space_group": "P-3m1", "property": "band gap and magnetic moments under pressure", "method": {"name": "r²SCAN+U (U = 1 eV on V), from cells of slightly less and more volume with the shape and atoms relaxed, at 0 K", "program": "dft", "known_error": "In our tests of r²SCAN on nine mostly stiff crystals without moments, the gap's dE/d ln V was on average 1.0 eV from the measured one and its dE/dP 7 meV per GPa, though a soft crystal's error per GPa can be many times that, and those tests say nothing of a magnet's slopes."}, "notes": ["The remaining notes are on the crystal's structure and ground state.", "In our tests on oxides, the gap in r²SCAN with a U missed measured ones by 0.5 eV on average, and was about as often too wide as too narrow.", "r²SCAN+U can choose the wrong magnetic order, or give one to a crystal that really has none."], "caution": "Some of these results are doubtful; see the notes after them.", "structure": {"cell": {"a": 5.727, "c": 7.773}, "sites": [["Rb", "1a", 0, 0, 0], ["Rb", "2d", "1/3", "2/3", 0.2869], ["V", "1b", 0, 0, 0.5], ["V", "2d", "1/3", "2/3", 0.7206], ["O", "2d", "1/3", "2/3", 0.9334], ["O", "6i", 0.1675, 0.8325, 0.6488]], "relaxed_in": "r²SCAN+U (U = 1 eV on V)", "starting_structure": "a guess, made by putting other elements into another crystal's structure, and relaxing or resizing it with learned potentials"}, "values": {"gap_slope_with_pressure_meV_per_GPa": -15.6, "gap_slope_with_log_volume_eV": 0.89, "least_direct_gap_slope_with_log_volume_eV": 0.85, "log_moment_slope_with_log_volume": 0.07, "hydrostatic_bulk_modulus_GPa": 56.9}, "ground_state": {"method": "r²SCAN+U", "program": "dft", "energy_above_hull_meV_per_atom": 0, "band_gap_eV": 1.43, "magnetic_order": "antiferromagnetic"}, "notes_on_the_results": {"notes": ["With 2% less and more volume (steps of 0.02 in ln V), and the shape and atoms relaxed, in the same magnetic order, the pressure changes by +1.20 and −1.08 GPa, which is a bulk modulus of 56.9 GPa. Each 1% of volume changes a by 0.20% and c by 0.59%.", "The r²SCAN+U gap changes by −18 meV when squeezed and by +18 meV when stretched, so dE/d ln V is 0.89 eV and dE/dP is −15.6 meV per GPa.", "The least direct gap changes by −17 meV when squeezed and by +17 meV when stretched, so its dE/d ln V is 0.85 eV and its dE/dP is −15.0 meV per GPa.", "The integral of the spin density's size, which is 0.15 μB per atom, changes by −0.14% when squeezed and by +0.14% when stretched, so d ln m/d ln V is 0.07.", "A slope of under 1 eV in the volume is within the method's error, so even its sign is unsure."]}, "run_times": {"this_property": ["r²SCAN+U relaxation in a fixed cell, 9 runs (28 atoms, 96 k-points, spin-polarised): from 89 s (6 steps) to 3.9 min (9 steps) on 16 vCPUs (Intel Xeon), summing to 22 min.", "r²SCAN+U single point with band energies, 3 runs (28 atoms, 96 k-points, bands at 50 k-points, spin-polarised): 38 to 68 s each on 16 vCPUs (Intel Xeon), summing to 2.8 min.", "Together these used 6.7 vCPU-hours."]}}